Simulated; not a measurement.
{"formula": "C4H16I4N2O2Sn", "space_group": "P2_1/c", "property": "Mössbauer parameters", "of": {"nucleus": "119Sn"}, "method": {"name": "r²SCAN+rVV10", "program": "dft", "known_error": "In our tests its isomer shifts missed 27 measured ones by 0.12 mm/s on average, and its splittings were typically a quarter off, and too large for tin(II)."}, "notes": ["The parameters are for atoms at rest. Velocities are for the γ ray of 23.87 keV. The splitting has the sign of eQVzz, for the excited level's tabulated quadrupole moment Q of −132 mb (Stone, IAEA, INDC(NDS)-0833, 2021).", "The isomer shift is against CaSnO₃ or SnO₂, from the density at the nucleus by a straight line that is fitted to the measured shifts of 27 sites. How well it ranks similar crystals hasn't been tested.", "Spin–orbit coupling is left out, which can move the gradients at and beside Sn and I. In our tests it moved some heavy elements' by next to nothing, and Bi's in Bi₂Se₃ by over half.", "The remaining notes are on the crystal's structure and ground state.", "The gap in r²SCAN+rVV10 is typically 20 to 30% too narrow, by our tests.", "With spin–orbit coupling a gap in r²SCAN+rVV10 is usually too narrow, so it needn't be nearer the real one than the gap without."], "caution": "The crystal's structure or ground state is in some doubt; see the notes after the results.", "structure": {"cell": {"a": 9.998, "b": 8.929, "c": 8.852, "beta": 100.85}, "sites": [["N", "4e", 0.2789, 0.0722, 0.4712], ["H", "4e", 0.206, 0.0017, 0.4119], ["H", "4e", 0.2393, 0.0504, 0.6956], ["H", "4e", 0.2412, 0.1797, 0.4655], ["H", "4e", 0.2618, 0.704, 0.0968], ["H", "4e", 0.362, 0.0746, 0.4177], ["H", "4e", 0.3862, 0.6706, 0.2642], ["H", "4e", 0.4106, 0.0927, 0.6833], ["H", "4e", 0.4611, 0.7243, 0.5417], ["Sn", "2a", 0, 0, 0], ["C", "4e", 0.3219, 0.0253, 0.635], ["C", "4e", 0.3532, 0.6393, 0.1433], ["O", "4e", 0.4569, 0.6681, 0.0561], ["I", "4e", 0.0249, 0.715, 0.7907], ["I", "4e", 0.3169, 0.0436, 0.0695]], "relaxed_in": "r²SCAN+rVV10", "starting_structure": "a measured one from the Crystallography Open Database"}, "values": {"sites": {"Sn": {"isomer_shift_mm_per_s": 3.92, "quadrupole_splitting_mm_per_s": 0.43, "Vzz_1e21_V_per_m2": -5.13, "asymmetry": 0.15, "Vzz_axis": "towards a neighbouring I"}}}, "ground_state": {"method": "r²SCAN+rVV10", "program": "dft", "energy_above_hull_meV_per_atom": 85, "magnetic_order": "none"}, "notes_on_the_results": {"notes": ["By Löwdin's projections, Sn's valence shell holds 1.94 s and 1.72 p electrons, of which the p orbital along the axis of Vzz holds 0.60 electrons, and the two across it 0.56 each on average. These counts move charge from anions to cations, so they compare only between sites with like neighbours, and to about 0.03 electron. In our tests an imbalance of under 0.2 electron followed the gradient poorly. In a few test crystals an s electron was worth about +3.6 mm/s of shift, and a p electron −0.4.", "The remaining notes are on the crystal's structure and ground state.", "The ground state's band edges weren't searched for again with spin–orbit coupling, so its gap with that may be too wide."]}, "run_times": {"this_property": ["r²SCAN+rVV10 single point with electric field gradients (58 atoms, 54 k-points): 21 s on 16 vCPUs (AMD EPYC).", "r²SCAN+rVV10 single point (58 atoms, 54 k-points): 56 s on 16 vCPUs (AMD EPYC).", "Together these used 21 vCPU-minutes."]}}